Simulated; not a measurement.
{"formula": "RbSeS4", "space_group": "P-1", "property": "effective masses", "method": {"name": "r²SCAN+rVV10 without spin–orbit coupling or phonons, as the bare bands' conductivity masses, averaged over each edge's carriers at 300 K", "program": "The DFT code and BoltzTraP2 26.3.1", "known_error": "In our tests against HSE06 with spin–orbit coupling, r²SCAN's mean masses were 8% off for the electrons of 12 semiconductors and 13% off for the holes of nine, which were mostly too light."}, "notes": ["A carrier's mass is the harmonic mean over directions.", "The distance to the next band is the least at one k-point, among the states within 0.1 eV of the edge.", "Coordinates of k are in the reciprocal axes of the conventional cell.", "The remaining notes are on the crystal's structure and ground state.", "The gap in r²SCAN+rVV10 is typically 20 to 30% too narrow, by our tests."], "values": {"electron_mass_mₑ": 1.2, "electron_masses_by_direction_mₑ": {"at 4° from a": 0.43, "at 6° from b": 4.4, "at 4° from the normal to the ab plane": 15}, "electron_density_of_states_mass_mₑ": 3.1, "effective_density_of_conduction_states_at_300_K_per_cm3": 1.4e+20, "conduction_bottom_at": "zone-boundary point k = (0.5, 0, −0.5)", "distance_to_the_next_conduction_band_eV": 0.34, "hole_mass_mₑ": 1.7, "hole_masses_by_direction_mₑ": {"at 4° from the normal to the ab plane": 1.1, "at 19° from [110]": 1.5, "at 4° from [1−10]": 6.3}, "hole_density_of_states_mass_mₑ": 1.8, "effective_density_of_valence_states_at_300_K_per_cm3": 6.3e+19, "valence_top_at": "zone-boundary point k = (0.5, 0, 0)", "distance_to_the_next_valence_band_eV": 0.63}, "structure": {"cell": {"a": 4.987, "b": 7.582, "c": 9.745, "alpha": 113.2, "beta": 97.55, "gamma": 92.1}, "sites": [["Rb", "2i", 0.0657, 0.2514, 0.1585], ["Se", "2i", 0.294, 0.8242, 0.5261], ["S", "2i", 0.0822, 0.7431, 0.2855], ["S", "2i", 0.3129, 0.5431, 0.54], ["S", "2i", 0.3619, 0.6698, 0.1414], ["S", "2i", 0.4953, 0.9024, 0.1004]], "relaxed_in": "r²SCAN+rVV10", "starting_structure": "a calculated one from the Alexandria database"}, "ground_state": {"method": "r²SCAN+rVV10", "program": "dft", "energy_above_hull_meV_per_atom": 53, "magnetic_order": "none"}, "run_times": {"this_property": ["r²SCAN+rVV10 single point with band energies, 5 runs (12 atoms, 30 k-points): from 13 s (bands at 291 k-points) to 28 s (bands at 263 k-points) on 16 vCPUs (Intel Xeon), summing to 96 s.", "BoltzTraP2, band interpolation and Boltzmann transport (12 atoms, 4 bands, 600 irreducible k-points): 6 s on 4 vCPUs (AMD EPYC).", "Together these used 26 vCPU-minutes."]}}